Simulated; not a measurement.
{"formula": "Fe2Mo3O8", "space_group": "Cmc2_1", "property": "a calculation that gave no result", "of": "a U for most anions' p and metals' d shells, and the gap", "method": {"name": "ACBN0, starting from the crystal as relaxed in r²SCAN+U (U = 2.5 eV on Fe and 2.7 eV on Mo)", "program": "Octopus 16.4", "in_general": "ACBN0 gives most anions' p shells and most metals' filled or filling d shells a U, from their Hartree–Fock energy, self-consistently in PBEsol without spin–orbit coupling. Its orbitals aren't orthogonalised, which can change gaps by 1 eV. A magnet starts from its ground state's order, and its orbitals' states aren't searched. On 67 crystals, four magnetic, our tests missed measured gaps by 0.5 eV on average, and by up to 2.4. Our own scripts read the gaps from them."}, "notes": ["Its times may leave out other runs that it had begun."], "structure": {"cell": {"a": 5.778, "b": 10.014, "c": 10.13}, "sites": [["Fe", "4a", 0, 0.1684, 0], ["Fe", "4a", 0, 0.1685, 0.4403], ["Mo", "4a", 0, 0.3548, 0.7371], ["Mo", "8b", 0.2182, 0.4275, 0.2373], ["O", "4a", 0, 0.0152, 0.8528], ["O", "4a", 0, 0.1654, 0.6345], ["O", "4a", 0, 0.3333, 0.1218], ["O", "4a", 0, 0.4996, 0.3775], ["O", "8b", 0.2342, 0.2449, 0.8471], ["O", "8b", 0.2496, 0.0826, 0.1229]], "relaxed_in": "r²SCAN+U (U = 2.5 eV on Fe and 2.7 eV on Mo)", "starting_structure": "a measured one from the Crystallography Open Database"}, "notes_on_the_results": {"notes": ["The calculation was stopped at our limit on time or memory, which doesn't show that ACBN0 fails here."]}, "run_times": {"this_calculation": ["Octopus, PBEsol ACBN0 self-consistent DFT+U ground state, unfinished (26 atoms, 32 k-points, 34×34×60 real-space grid, spin-polarised): 8.3 min on 60 vCPUs (Intel Xeon)."]}}